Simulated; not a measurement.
{"material": "amorphous Ge₁₅Sb₁₂Se₄₇Te₂₆", "nominal_atomic_percent": {"Ge": 15.0, "Sb": 12.0, "Se": 47.0, "Te": 26.0}, "how_its_cells_were_made": "A learned potential (a NEP) cooled 6 melts of about 100 atoms (starting temperature 1200 K) at 0.7 K/ps, under 0.3 GPa, and another, PET-MAD, annealed them. VASP, in r²SCAN+rVV10 without spin, then relaxed each glass's atoms and volume at 0 K. The melts were cooled under a load, which was chosen to bring six trial glasses near their measured densities. So fast a quench leaves more disorder than a real glass has, and the composition may really crystallise or unmix.", "cells": 6, "density": {"method": "The volume that VASP's r²SCAN+rVV10 gave after the learned potential's quench.", "known_error": "It was about 4% under the measured density in 32 chalcogenide glasses and films.", "g_per_cm3": 4.92}, "thermal_conductivity": {"method": "Calculated by the harmonic theory of Allen and Feldman, in r²SCAN+rVV10 without spin, by our plane-wave PAW DFT code. That relaxed each cell's atoms again at its volume, to 0.003 eV/Å, and found its force constants by perturbation theory, at 300 eV and Γ. They were interpolated to 4×4×4 wavevectors, with the long-ranged forces of the Born charges. Those forces are left out in cells 3 and 4, where the filled and empty levels at that k-point, which may be a defect's, lie within 0.5 eV, and the levels there are smeared by 0.05 eV. A mode's diffusivity sums its couplings to the others by the heat flux, and we gave that sum's delta function a Gaussian's standard deviation of 0.32 to 0.33 meV, which is four spacings of the lower half of the modes. The modes have Bose–Einstein statistics, and the structure is frozen at every temperature. Anharmonicity, the long free paths of sound waves, any electrons' heat and a film's interfaces are left out.", "known_error": "It usually reads low, and it failed its check on changes. For about 35 chalcogenide glasses and films at room temperature, it gave a median of about 0.75 of the measured value, and 0.6 to 1.15 for eight in ten. Most bulk selenides read about 0.7, as did Ge₂Sb₂Te₅, the best-measured film, while one laboratory's films and two Te-rich glasses mostly read high. It followed the changes among bulk Ge–Ga–Se glasses, but among like tellurides it did worse than assuming none. Other temperatures are unchecked, and many such glasses soften or crystallise below 600 K.", "numerical_tests": "In tests on about ten chalcogenide cells, another k-point moved the value at 300 K by up to 4%, and the recommended 500 eV by about 1% at most. Leaving out the Born charges' forces lowered it by 2 to 6%. VASP's force constants, with our own sum, gave 7% more in one cell. Twice the atoms moved GeSe₂'s by −1 ± 3%.", "cautions": ["Some of these results are doubtful; see the notes after them."], "at_300_k_w_per_m_k": 0.133, "its_standard_error_over_the_cells": 0.004, "by_cell_at_300_k_w_per_m_k": {"1": 0.128, "2": 0.126, "3": 0.135, "4": 0.133, "5": 0.151, "6": 0.127}, "thermal_diffusivity_at_300_k_mm2_per_s": 0.109, "by_temperature_w_per_m_k": {"100 K": 0.124, "150 K": 0.129, "200 K": 0.132, "250 K": 0.133, "300 K": 0.133, "400 K": 0.134, "500 K": 0.134, "600 K": 0.135}, "notes_on_the_results": {"cautions": ["In cells 3 and 6, some interpolated modes away from Γ are imaginary, and are left out."]}}, "minimum_thermal_conductivity": {"method": "Cahill and Pohl's formula, for comparison, with the speeds of sound from Voigt's averages of VASP's r²SCAN+rVV10 elastic constants. For those a learned potential proposed how the ions follow a strain.", "known_error": "It reads high. For about 35 chalcogenides, the value at 300 K was a median 1.3 times the measured one, and 1.1 to 2.1 for eight in ten. Such cells' Young's moduli average about 14% under the measured ones, so the speeds are probably a little low.", "longitudinal_and_transverse_speeds_km_per_s": [2.17, 1.15], "at_300_k_w_per_m_k": 0.24, "at_high_temperature_w_per_m_k": 0.25}, "thermodynamics": {"method": "Our harmonic sums over the same r²SCAN+rVV10 modes of our DFT code, at constant volume.", "known_error": "They weren't checked against measurements. They leave out anharmonicity, expansion, the glass transition and the configurational entropy.", "heat_capacity_j_per_g_k": {"100 K": 0.194, "150 K": 0.224, "200 K": 0.238, "250 K": 0.245, "300 K": 0.25, "400 K": 0.254, "500 K": 0.256, "600 K": 0.257}, "vibrational_entropy_at_300_k_j_per_k_and_mole_of_atoms": 44.6, "zero_point_energy_mev_per_atom": 23.4}, "vibrations": {"method": "Our sums over the same harmonic r²SCAN+rVV10 modes and Allen–Feldman diffusivities of our DFT code, with the cells pooled. A participation ratio is 1 where all atoms share a mode's energy equally.", "known_error": "They weren't checked against measurements. In four cells of various glasses, VASP's wavenumbers agreed within about 5 cm⁻¹ (root mean square). So small a cell describes the lowest band poorly, and overstates a localised mode's participation ratio.", "columns": ["per cent of the modes", "their mean diffusivity in mm²/s", "per cent of the conductivity at 300 K", "their mean participation ratio at Γ", "per cent of the infrared intensity at Γ, by the Born charges of cells 1, 2, 5 and 6"], "by_wavenumber_per_cm": {"0 to 20": [3.5, 0.415, 13.8, 0.37, 0.4], "20 to 40": [10.4, 0.262, 26.1, 0.44, 1.7], "40 to 60": [13.0, 0.186, 23.1, 0.44, 3.0], "60 to 80": [12.7, 0.136, 16.4, 0.43, 4.4], "80 to 100": [10.7, 0.093, 9.5, 0.36, 6.3], "100 to 120": [7.0, 0.054, 3.5, 0.26, 4.9], "120 to 140": [4.1, 0.033, 1.2, 0.16, 5.4], "140 to 160": [4.1, 0.024, 0.9, 0.11, 6.4], "160 to 180": [5.8, 0.024, 1.3, 0.11, 10.2], "180 to 200": [6.5, 0.022, 1.3, 0.11, 11.4], "200 to 220": [6.1, 0.019, 1.0, 0.11, 9.0], "220 to 240": [3.1, 0.009, 0.2, 0.06, 5.0], "240 to 260": [3.1, 0.016, 0.4, 0.08, 11.5], "260 to 280": [3.9, 0.016, 0.5, 0.08, 8.9], "280 to 300": [4.3, 0.016, 0.6, 0.09, 7.9], "300 to 320": [1.6, 0.004, 0.1, 0.05, 3.4], "320 to 340": [0.1, 0.0, 0.0, 0.04, 0.0]}}, "dielectric_response": {"method": "Perturbation theory in r²SCAN+rVV10 by our DFT code, on one shifted k-point, with the ions' part from the harmonic modes at Γ. One soft mode can dominate that part in a cell, so these are medians over cells 1, 2, 5 and 6.", "known_error": "These weren't checked against measurements, and defect levels in a quenched cell's gap can inflate them. In 99 chalcogenide cells the electronic constant was a median 6% above that of a method in VASP, and the static one 9%. In cells 1 and 5, the program warned that the k-points may be too few for this response.", "electronic_dielectric_constant": 9.79, "static_dielectric_constant": 17.5, "mean_born_charges_e": {"Ge": 2.52, "Sb": 2.86, "Se": -1.52, "Te": 0.04}}, "run_times": ["r²SCAN+rVV10 relaxation, perturbation theory with a field and Allen–Feldman sums in our DFT code, 4 runs (100 atoms): 912 to 2,690 s each on 16 vCPUs (AMD EPYC).", "r²SCAN+rVV10 relaxation, perturbation theory and Allen–Feldman sums in our DFT code, 2 runs (100 atoms): 1,073 to 2,533 s each on 16 vCPUs (AMD EPYC)."]}